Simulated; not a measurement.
{"formula": "TmNiO3", "space_group": "P2_1/c", "property": "refractive index and optical absorption", "method": {"name": "r²SCAN+U by independent particles, moved to HSE06's gap, without excitons, local fields, phonons or spin–orbit coupling", "program": "our DFT code", "known_error": "We have no test on magnets or with 4f electrons held in the core, and in our tests on 54 other crystals with direct gaps over 1.2 eV, it missed the refractive index measured below the gap by 3% on average."}, "notes": ["HSE06 can hold up moments and open a false gap in a compound that is really a metal, as many with one d electron or a mixed valence are.", "The onsets share the error of HSE06's gap. In our tests on 44 magnetic insulators of 3d metals, HSE06 missed the measured gap, mostly an edge of absorption, by 0.7 eV on average, and was usually too wide.", "Coordinates of k are in the reciprocal axes of the conventional cell.", "The remaining notes are on the crystal's structure and ground state.", "Tm is calculated as trivalent, with its 4f electrons held in the core, so their moment and levels are left out. Its PAW file is pslibrary's, regenerated with an added f projector that was set by agreement with VASP.", "Tm's empty 4f level may really lie below the conduction band, and narrow the gap.", "In our tests on oxides of divalent Mn or Ni, the gap in r²SCAN with a U was mostly too narrow, by up to 1.8 eV.", "r²SCAN+U can choose the wrong magnetic order, or give one to a crystal that really has none."], "caution": "Some of these results are doubtful; see the notes after them.", "structure": {"cell": {"a": 5.103, "b": 5.487, "c": 8.922, "beta": 124.69}, "sites": [["Tm", "4e", 0.2271, 0.0784, 0.7494], ["Ni", "2a", 0, 0, 0], ["Ni", "2d", 0.5, 0, 0.5], ["O", "4e", 0.144, 0.1872, 0.4468], ["O", "4e", 0.2611, 0.7031, 0.4432], ["O", "4e", 0.3673, 0.0357, 0.2565]], "relaxed_in": "r²SCAN+U (U = 2.4 eV on Ni)", "starting_structure": "a measured one from the Crystallography Open Database"}, "values": {"refractive_index_at_long_wavelengths": 3.19, "electronic_permittivity": 10.1, "refractive_index_at_589_nm": 2.58, "refractive_index_at_589_nm_by_polarisation": {"nearly perpendicular to the ab plane": 2.48, "along b": 2.55, "at 8° from a": 2.73}, "birefringence_at_long_wavelengths": 0.176, "birefringence_at_589_nm": 0.252, "abbe_number": null, "onset_of_direct_absorption_at_1_per_μm_eV": 1.39, "onset_above_band_gap_eV": 0.18, "onset_of_direct_absorption_at_10_per_μm_eV": 1.53, "direct_absorption_at_589_nm_per_μm": 46, "efficiency_of_an_ideal_solar_cell_0.5_μm_thick_by_direct_absorption_percent": 27.8}, "ground_state": {"method": "r²SCAN+U", "program": "our DFT code", "energy_above_hull_meV_per_atom": 0, "magnetic_order_without_4f_moments": "ferromagnetic"}, "notes_on_the_results": {"notes": ["Every transition is moved up by 0.83 eV, which makes the least direct gap 1.39 eV, as in HSE06. The band gap in HSE06 is 1.22 eV, and without phonons nothing is absorbed between the two.", "The transition across r²SCAN+U's least direct gap, at the zone-boundary point k = (0, 0.5, 0.5), is weak: its Kane energy 2|p|²/m is 0.81 eV, as a mean over polarisations. Several states lie at each end, and the Kane energy is summed over those at one end. The first transition at that point whose mean Kane energy is 1 eV or more lies 0.60 eV higher.", "The polarisations' onsets lie close together: their spread, from where one reaches 1 per μm to where all do, is 0.05 eV.", "Up to 8 eV, the mean ε₂, smoothed by 0.1 eV, has peaks of 23 at 1.7 eV, 4.8 at 3.7 eV, 2.4 at 6.2 eV and 2.5 at 7.1 eV.", "Light of 589 nm lies above the direct gap, so the index there is the real part of a complex one, which we haven't tested and which can change fast with the wavelength. The mean index doesn't rise from 656 nm to 486, where it is 2.52 and 1.82, so it has no Abbe number.", "Sunlight (AM1.5G) offers 39.1 mA/cm² above the band gap of 1.22 eV, of which a film 500 nm thick on a mirror, with no reflection at its front, absorbs 32.9 by direct transitions. With only the radiative loss of a perfect absorber with that gap, a film's efficiency would be 27.8%. That is as uncertain as the absorption near the edge.", "The shift exceeds the gap that it corrects, so the strength of the absorption near the edge is uncertain. Where that absorption is strong, the index is uncertain too, even at long wavelengths. In a magnet one shift for all transitions is crude, and those within an ion's own shell, which colour many such crystals, are missing. The 4f electrons of Tm are held in the core, so every transition from or to them is missing, and the real crystal can absorb light below these onsets."]}, "run_times": {"this_property": ["Our DFT code, HSE06 single point with band energies (20 atoms, 36 k-points, bands at 12 k-points, spin-polarised): 9.4 min on 16 vCPUs (AMD EPYC).", "Our DFT code, r²SCAN+U single point with independent-particle optics (20 atoms, 192 k-points, 96-point k-mesh for the optics, 186 bands, k·p interpolation between the k-points, spin-polarised): 1.8 min on 16 vCPUs (AMD EPYC).", "Our DFT code, r²SCAN+U single point with independent-particle optics (20 atoms, 192 k-points, 1 k-point for the optics, 65 empty bands, spin-polarised): 86 s on 16 vCPUs (AMD EPYC).", "Together these used 3.4 vCPU-hours."]}}